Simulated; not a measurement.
{"material": "amorphous SiO₂/largely crystalline HfO₂ with an oxide layer of 75% Al and 25% Ac", "family": "dipole layers between amorphous silica and largely crystalline hafnia", "design": {"dopant": "Ac", "codopant": "Al", "share": 75}, "added_cations_1e14_per_cm2": {"Ac": 1.81, "Al": 5.44}, "method": "Learned potentials made this structure. NEP89 quenched the two films, and PET-MAD relaxed them, and then, with every mass set to 25 u, melted the middle of the stack at 5000 K, held it at 3200 K for 4.5 ps, cooled it to 1400 K in 9 ps and then to 100 K, and relaxed it. r²SCAN at 500 eV (PAW, Γ point, dipole correction) then relaxed it for up to 12 steps, towards 0.12 eV/Å. Atoms tagged 0 stayed where the potentials put them, and those tagged 2 moved as one body. The undoped stacks' and crystalline oxides' values were calculated beforehand in the DFT code, with the same PAW files. A threshold shift is the vacuum step of a blank, which is the same stack with a layer of HfO₂, less this stack's.", "check_against_measurements": "This method missed its check: for six elements, differences between mean shifts were 0.32 V off, where 0.25 was allowed and predicting no change gives 0.44. That supports a large change's direction, and not its size. The other quantities are unchecked. No measured shift was compared for Ac. Measured with Al alone, in other stacks: +40 mV for each 10¹⁴/cm² (Suarez-Segovia et al., IEEE Electron Device Letters), and +0.12 V for 0.56 nm of its oxide (Zheng et al., IEEE Transactions on Electron Devices, 2022).", "limits": "There is no silicon channel, gate metal or fixed charge, and the layer was put at the interface by hand. The potentials have no explicit long-range electrostatics. PET-MAD's energies favour large dipoles more than r²SCAN's do, so it probably exaggerates differences between layers. The slab's free faces can set its gap. The melt's height is fixed by an assumed volume for each oxide, which the added thickness mostly repeats.", "note": "This is one small glass. Its step scatters from glass to glass by 0.6 to 1.2 V, depending on the layer, so only the mean of many is a prediction. A state's shares are as the DFT code divides it among the atoms, and another division would give other shares.", "zero_of_the_shifts": "The blank only adds HfO₂ to HfO₂, which should shift nothing, yet its vacuum step lies 0.26 ± 0.05 V from that of the stack with no layer, for an unknown cause. So the zero of these shifts is unsure by about that much, and those from the blank were mostly more negative than the measured ones. This layer's mean shift is negative from the blank and positive from the stack with no layer, so the calculation doesn't show which way it moves a threshold.", "threshold_shift_of_all_cells_V": {"mean": -0.082, "standard_error": 0.082, "cells": 128, "mean_from_the_stack_with_no_layer": 0.183}, "r2SCAN": {"vacuum_step_hafnia_less_silica_eV": 0.577, "slab_gap_eV": 3.273, "highest_filled_state_shares": {"O": 0.93, "Si": 0.0, "Hf": 0.06, "Al": 0.01, "Ac": 0.0}, "lowest_empty_state_shares": {"O": 0.59, "Si": 0.4, "Hf": 0.0, "Al": 0.01, "Ac": 0.0}, "threshold_shift_V": -2.097, "largest_force_left_eV_per_angstrom": 0.12, "dopants": {"Ac": {"effective_coordination_number": 6.96, "oxygen_bond_angstrom": 2.628, "share_of_its_oxygens_on_Si": 0.25, "share_of_its_oxygens_on_Hf": 0.83}, "Al": {"effective_coordination_number": 4.09, "oxygen_bond_angstrom": 1.778, "share_of_its_oxygens_on_Si": 0.5, "share_of_its_oxygens_on_Hf": 0.5}}, "Si_O_Si_bridges": 41, "oxygens_on_one_Si": 13, "O_O_bonds": 0}, "structure_from_the_learned_potentials": {"cell_angstrom": [10.5, 10.5, 29.0], "elements": "O Si O Si O O O Si O O Si Si O O Si Si O Si O Si O O O O O O Si O O Si Si O Si O O O O O O O O O Si O Si Si Si Si O O O O O O O O Si Si O O O O Si Si O O Si O O O O Si O O Hf O Hf O O O O O O O Hf Hf O Hf O O O O O O O O O O O Hf O Hf O O O Hf Hf O Hf O Hf O O O O Hf O O O O O Hf Hf Hf O Hf O Hf O O O O O Hf Hf O Hf Hf Hf O Hf O Hf O Al O O Ac Al O O Ac Al O Al Al O O O Al O O O O", "tags": "10011010111001110001011000111001110010000001100101111000100010110011111012112111111111122212211122222221211122212221212122211111222121122221112211111111111111111111", "positions_angstrom": [[5.87, 0.749, 11.967], [8.084, 5.656, 6.658], [2.458, 1.23, 7.854], [1.917, 10.208, 12.081], [4.191, 6.327, 10.008], [4.621, 7.228, 5.563], [2.3, 2.985, 9.934], [8.967, 0.831, 7.242], [3.794, 7.073, 12.507], [9.455, 9.502, 10.82], [2.668, 3.277, 11.484], [7.81, 8.662, 6.86], [7.625, 8.585, 8.493], [7.981, 7.03, 10.417], [3.134, 6.34, 11.266], [6.288, 8.892, 9.352], [8.011, 5.58, 8.287], [2.859, 3.557, 5.825], [8.404, 7.239, 6.331], [8.467, 6.316, 11.824], [5.014, 1.647, 7.301], [1.552, 10.298, 16.279], [6.355, 3.885, 14.396], [6.356, 9.006, 6.228], [0.539, 3.223, 8.023], [4.599, 8.04, 8.027], [5.627, 2.197, 11.334], [9.244, 5.143, 10.917], [7.405, 5.676, 12.86], [5.016, 5.669, 5.977], [3.93, 6.607, 8.453], [1.075, 0.454, 10.837], [1.232, 7.392, 9.277], [2.744, 4.868, 11.688], [9.648, 1.973, 6.294], [4.716, 5.544, 7.555], [2.254, 0.358, 13.633], [10.43, 6.488, 9.011], [6.643, 5.344, 5.893], [5.637, 10.237, 8.816], [2.336, 6.854, 8.211], [2.965, 3.714, 7.437], [6.07, 1.26, 8.448], [8.796, 3.523, 13.395], [4.178, 7.786, 13.891], [10.417, 3.417, 6.504], [4.815, 8.59, 6.497], [8.423, 10.24, 14.948], [9.85, 0.458, 8.537], [5.876, 8.617, 10.82], [7.876, 1.305, 14.899], [3.077, 2.409, 15.177], [1.81, 7.114, 10.755], [3.967, 4.629, 5.23], [7.546, 1.38, 7.801], [0.984, 8.976, 9.102], [9.754, 8.986, 12.365], [3.644, 0.997, 6.712], [3.87, 9.921, 6.282], [9.304, 4.615, 6.273], [4.135, 2.651, 11.73], [1.226, 3.705, 5.522], [8.956, 6.017, 9.534], [7.304, 4.008, 13.102], [8.76, 9.914, 6.455], [3.258, 1.998, 5.466], [0.073, 10.159, 9.791], [5.036, 9.091, 13.566], [5.853, 2.184, 9.718], [6.671, 3.324, 11.8], [0.86, 9.054, 12.552], [2.073, 2.758, 8.389], [6.579, 0.216, 17.664], [3.204, 9.112, 21.948], [8.587, 3.733, 18.166], [8.416, 7.521, 20.174], [1.451, 7.998, 22.233], [1.484, 7.542, 20.086], [4.902, 8.016, 20.088], [9.522, 10.356, 16.161], [0.171, 10.177, 18.488], [8.566, 3.944, 16.169], [2.975, 5.065, 18.361], [1.36, 2.242, 17.478], [3.307, 1.301, 19.585], [3.311, 6.721, 19.512], [1.454, 2.057, 20.118], [10.202, 0.085, 23.336], [8.451, 4.182, 23.762], [4.95, 4.182, 23.77], [6.743, 8.193, 18.108], [8.453, 1.376, 23.711], [1.454, 9.436, 23.76], [4.856, 4.442, 16.625], [3.958, 2.367, 17.942], [7.01, 5.292, 18.326], [10.201, 9.112, 21.947], [8.45, 9.434, 23.762], [4.951, 6.625, 23.713], [3.203, 5.332, 23.338], [10.199, 1.335, 21.752], [3.204, 0.081, 23.339], [1.448, 6.626, 23.705], [8.484, 2.597, 20.07], [1.448, 1.378, 23.709], [10.1, 1.237, 19.622], [10.161, 6.85, 19.412], [2.961, 9.978, 18.693], [6.702, 0.083, 23.338], [3.204, 3.862, 21.947], [8.45, 2.747, 22.236], [4.313, 10.158, 16.202], [6.698, 3.863, 21.949], [3.203, 1.335, 21.756], [4.952, 9.433, 23.766], [2.597, 3.537, 16.822], [6.696, 6.586, 21.756], [4.335, 7.352, 17.751], [6.699, 9.114, 21.946], [9.462, 1.94, 17.787], [10.201, 6.584, 21.752], [8.45, 7.998, 22.236], [6.7, 5.331, 23.34], [3.011, 6.654, 16.32], [4.96, 2.629, 20.156], [8.412, 9.392, 17.695], [4.974, 5.513, 19.952], [4.997, 9.396, 18.042], [1.454, 4.184, 23.762], [3.203, 6.585, 21.755], [4.955, 1.376, 23.715], [4.744, 6.723, 14.956], [8.453, 6.623, 23.706], [5.12, 4.062, 18.6], [6.565, 6.844, 19.627], [10.203, 3.86, 21.947], [4.952, 7.995, 22.237], [1.453, 2.746, 22.235], [10.202, 5.332, 23.335], [9.472, 7.738, 17.788], [6.754, 1.239, 19.53], [8.362, 10.48, 19.553], [4.951, 2.745, 22.239], [6.7, 1.337, 21.755], [1.567, 9.367, 17.802], [9.922, 5.004, 18.896], [1.777, 7.658, 17.495], [5.544, 1.864, 15.806], [5.022, 9.739, 11.945], [5.076, 0.137, 19.692], [1.989, 5.118, 15.768], [6.782, 5.861, 15.813], [0.276, 1.095, 16.66], [0.184, 2.043, 15.04], [9.04, 2.744, 14.91], [1.726, 2.053, 14.11], [3.336, 9.812, 11.491], [9.311, 7.439, 12.616], [2.834, 8.226, 14.782], [2.855, 9.985, 15.192], [1.623, 2.715, 12.534], [7.539, 9.088, 15.645], [8.996, 9.895, 13.459], [6.68, 2.765, 18.115]]}, "structure_after_r2SCAN": {"cell_angstrom": [10.5, 10.5, 29.0], "elements": "O Si O Si O O O Si O O Si Si O O Si Si O Si O Si O O O O O O Si O O Si Si O Si O O O O O O O O O Si O Si Si Si Si O O O O O O O O Si Si O O O O Si Si O O Si O O O O Si O O Hf O Hf O O O O O O O Hf Hf O Hf O O O O O O O O O O O Hf O Hf O O O Hf Hf O Hf O Hf O O O O Hf O O O O O Hf Hf Hf O Hf O Hf O O O O O Hf Hf O Hf Hf Hf O Hf O Hf O Al O O Ac Al O O Ac Al O Al Al O O O Al O O O O", "tags": "10011010111001110001011000111001110010000001100101111000100010110011111012112111111111122212211122222221211122212221212122211111222121122221112211111111111111111111", "positions_angstrom": [[5.946, 0.721, 11.829], [8.084, 5.656, 6.658], [2.458, 1.23, 7.854], [1.936, 10.184, 12.028], [4.228, 6.337, 9.995], [4.621, 7.228, 5.563], [2.305, 3.024, 9.922], [8.967, 0.831, 7.242], [3.851, 7.116, 12.494], [9.46, 9.47, 10.798], [2.702, 3.276, 11.479], [7.81, 8.662, 6.86], [7.625, 8.585, 8.493], [7.994, 7.01, 10.422], [3.199, 6.343, 11.277], [6.291, 8.893, 9.354], [8.011, 5.58, 8.287], [2.859, 3.557, 5.825], [8.404, 7.239, 6.331], [8.492, 6.26, 11.815], [5.014, 1.647, 7.301], [1.511, 10.313, 16.318], [6.379, 3.803, 14.379], [6.356, 9.006, 6.228], [0.539, 3.223, 8.023], [4.599, 8.04, 8.027], [5.634, 2.188, 11.286], [9.253, 5.099, 10.882], [7.416, 5.642, 12.836], [5.016, 5.669, 5.977], [3.93, 6.607, 8.453], [1.076, 0.461, 10.812], [1.239, 7.386, 9.289], [2.911, 4.85, 11.703], [9.648, 1.973, 6.294], [4.716, 5.544, 7.555], [2.188, 0.339, 13.56], [10.43, 6.488, 9.011], [6.643, 5.344, 5.893], [5.637, 10.237, 8.816], [2.336, 6.854, 8.211], [2.965, 3.714, 7.437], [6.07, 1.26, 8.448], [8.777, 3.466, 13.315], [4.218, 7.852, 13.886], [10.417, 3.417, 6.504], [4.815, 8.59, 6.497], [8.464, 10.121, 14.913], [9.85, 0.458, 8.537], [5.881, 8.588, 10.809], [7.887, 1.164, 14.804], [3.098, 2.22, 15.114], [1.837, 7.045, 10.744], [3.967, 4.629, 5.23], [7.546, 1.38, 7.801], [0.984, 8.976, 9.102], [9.817, 8.91, 12.323], [3.644, 0.997, 6.712], [3.87, 9.921, 6.282], [9.304, 4.615, 6.273], [4.115, 2.532, 11.694], [1.226, 3.705, 5.522], [8.963, 6.004, 9.533], [7.283, 3.979, 13.079], [8.76, 9.914, 6.455], [3.258, 1.998, 5.466], [0.069, 10.155, 9.791], [5.101, 9.129, 13.526], [5.836, 2.233, 9.667], [6.625, 3.353, 11.753], [0.928, 8.968, 12.423], [2.073, 2.758, 8.389], [6.531, -0.073, 17.638], [3.222, 8.84, 21.906], [8.643, 3.478, 18.177], [8.469, 7.339, 20.082], [1.47, 7.726, 22.191], [1.521, 7.234, 19.958], [4.921, 7.725, 20.023], [9.514, 10.249, 16.164], [-0.0, 9.638, 18.604], [8.575, 3.685, 16.183], [3.061, 4.657, 18.519], [1.267, 2.39, 17.21], [3.304, 1.055, 19.542], [3.346, 6.361, 19.555], [1.421, 1.681, 19.983], [10.22, -0.187, 23.294], [8.469, 3.91, 23.72], [4.968, 3.91, 23.727], [6.586, 7.86, 17.964], [8.472, 1.104, 23.669], [1.472, 9.164, 23.718], [4.948, 4.162, 16.642], [3.935, 2.101, 17.899], [7.062, 5.016, 18.347], [10.219, 8.84, 21.904], [8.469, 9.162, 23.72], [4.97, 6.353, 23.67], [3.221, 5.06, 23.296], [10.217, 1.063, 21.709], [3.222, -0.191, 23.296], [1.467, 6.354, 23.663], [8.499, 2.302, 20.044], [1.466, 1.106, 23.666], [10.036, 0.833, 19.636], [10.171, 6.728, 19.149], [2.868, 9.77, 18.64], [6.72, -0.189, 23.296], [3.222, 3.59, 21.905], [8.468, 2.475, 22.194], [4.251, 9.986, 16.206], [6.716, 3.591, 21.906], [3.222, 1.063, 21.714], [4.97, 9.161, 23.723], [2.723, 3.485, 16.768], [6.715, 6.314, 21.714], [3.978, 7.192, 17.723], [6.718, 8.842, 21.904], [9.556, 1.655, 17.842], [10.22, 6.312, 21.71], [8.469, 7.726, 22.194], [6.718, 5.059, 23.298], [2.8, 6.792, 16.14], [4.98, 2.35, 20.125], [8.333, 9.136, 17.604], [5.077, 5.256, 19.951], [4.905, 9.145, 18.025], [1.473, 3.912, 23.72], [3.221, 6.314, 21.712], [4.973, 1.104, 23.672], [4.716, 6.804, 14.995], [8.471, 6.351, 23.664], [5.161, 3.789, 18.621], [6.63, 6.599, 19.591], [10.221, 3.588, 21.905], [4.97, 7.723, 22.195], [1.472, 2.474, 22.192], [10.221, 5.06, 23.293], [9.17, 7.356, 17.539], [6.716, 0.962, 19.505], [8.266, 10.179, 19.52], [4.969, 2.473, 22.196], [6.718, 1.065, 21.712], [1.453, 9.23, 17.75], [9.918, 4.848, 18.85], [1.373, 7.578, 17.223], [5.604, 1.7, 15.849], [5.048, 9.745, 11.906], [5.031, -0.145, 19.666], [2.117, 5.074, 15.71], [6.784, 5.779, 15.92], [0.25, 1.12, 16.532], [0.12, 1.929, 14.88], [8.98, 2.631, 14.802], [1.707, 2.037, 14.054], [3.368, 9.834, 11.435], [9.397, 7.359, 12.562], [2.794, 8.33, 14.627], [2.806, 10.072, 15.186], [1.618, 2.778, 12.514], [7.564, 8.946, 15.541], [9.107, 9.803, 13.446], [6.731, 2.487, 18.109]]}, "run_times": ["melt and quench of 2 cells with the learned potential PET-MAD, 64 runs (164 atoms): 2,962 to 7,570 s each on 4 vCPUs (AMD EPYC).", "r²SCAN relaxation, 128 runs (164 atoms): 256 to 1,338 s each on 16 vCPUs (AMD EPYC, Intel Xeon).", "HSE06 single point, 4 runs (164 atoms): 573 to 1,251 s each on 16 vCPUs (AMD EPYC, Intel Xeon)."]}